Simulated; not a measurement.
{"material": "amorphous Ta₃₇Hf₃₅Ge₂₂W₆ oxide", "nominal_atomic_percent": {"Ge": 6.78, "Hf": 10.79, "O": 69.18, "Ta": 11.4, "W": 1.85}, "how_its_cells_were_made": "The learned potential PET-MAD-S 1.6 cooled 6 melts of about 102 atoms (starting temperature 4300 to 4500 K) at 95 to 99 K/ps, with its pressure corrected to DFT's, to 45% of their starting temperature, and then to 300 K in a few ps. VASP, in r²SCAN+rVV10 without spin, then relaxed each glass's atoms and volume at 0 K. Springs kept the hot anions from pairing. So fast a quench leaves more disorder than a real glass has, and the composition may really crystallise or unmix.", "cell": "Number 1 of 6. One cell's values scatter about the glass's.", "atoms_in_the_cell": {"Ge": 7, "Hf": 11, "O": 72, "Ta": 12, "W": 2}, "structure": {"method": "A learned potential's quench, last relaxed in r²SCAN+rVV10 by our DFT code.", "cubic_cell_side_angstrom": 11.302, "positions_angstrom": {"Ge": [[11.16, 2.0, 6.09], [0.73, 0.8, 3.57], [2.76, 11.26, 5.88], [8.64, 6.57, 0.55], [3.53, 3.85, 0.58], [8.04, 4.48, 9.79], [10.97, 6.88, 4.09]], "Hf": [[0.22, 5.2, 1.37], [5.44, 1.86, 6.1], [8.25, 2.68, 7.38], [2.77, 6.67, 4.55], [8.39, 0.78, 10.11], [5.96, 5.23, 7.66], [10.1, 5.43, 6.76], [6.71, 9.33, 1.16], [5.58, 1.56, 0.68], [3.3, 3.02, 3.86], [0.55, 10.86, 8.53]], "O": [[8.79, 7.31, 10.26], [6.46, 1.11, 10.38], [9.28, 1.48, 0.37], [9.92, 6.68, 1.71], [5.92, 0.26, 7.11], [1.13, 9.56, 7.03], [7.08, 7.18, 1.06], [3.86, 2.38, 7.53], [9.82, 5.84, 4.85], [1.33, 1.25, 9.55], [6.4, 0.05, 1.66], [8.66, 4.88, 8.13], [7.22, 5.25, 5.96], [8.34, 10.76, 5.22], [0.0, 11.09, 2.34], [4.19, 2.9, 1.96], [4.74, 7.25, 5.02], [3.93, 0.35, 9.78], [8.26, 0.77, 7.92], [1.14, 8.63, 1.36], [2.4, 0.37, 7.58], [3.91, 2.59, 10.69], [8.47, 3.81, 3.38], [8.59, 1.12, 2.94], [1.81, 10.0, 10.0], [2.69, 8.4, 3.55], [0.88, 7.17, 5.34], [8.75, 9.72, 1.86], [4.7, 5.17, 0.43], [3.03, 8.21, 11.16], [6.4, 5.43, 3.1], [6.3, 3.19, 7.56], [6.31, 9.16, 6.2], [10.9, 0.72, 7.19], [3.59, 1.41, 5.14], [10.04, 3.3, 6.55], [6.45, 5.1, 9.6], [1.94, 4.34, 0.91], [3.72, 5.86, 2.85], [5.36, 9.58, 10.95], [2.88, 7.43, 6.57], [8.36, 9.3, 8.02], [1.79, 2.06, 3.05], [8.44, 2.8, 9.48], [5.23, 3.4, 4.58], [6.66, 9.4, 3.2], [5.96, 0.68, 4.39], [11.16, 8.75, 9.02], [1.45, 11.04, 4.76], [10.54, 8.98, 0.03], [7.97, 10.02, 10.73], [0.82, 5.27, 7.2], [2.7, 4.57, 5.03], [6.98, 2.83, 1.23], [4.13, 9.14, 8.29], [3.37, 10.65, 1.58], [3.84, 9.9, 5.8], [4.88, 8.12, 1.78], [10.57, 8.49, 3.6], [0.86, 6.02, 3.09], [7.46, 2.48, 5.51], [0.41, 6.41, 11.06], [5.57, 7.19, 7.63], [1.45, 2.67, 6.25], [1.83, 7.32, 8.99], [10.47, 3.59, 1.68], [2.21, 3.55, 8.94], [10.05, 10.94, 9.54], [4.04, 4.98, 7.33], [8.7, 4.86, 0.06], [10.76, 1.64, 4.44], [10.41, 7.25, 7.26]], "Ta": [[7.48, 10.51, 6.84], [3.79, 9.71, 9.97], [9.26, 9.08, 9.68], [0.99, 7.76, 7.35], [3.05, 8.93, 1.8], [7.02, 4.18, 4.45], [10.57, 9.4, 1.94], [1.02, 8.12, 10.62], [8.81, 2.6, 1.83], [5.25, 6.23, 1.89], [7.29, 11.11, 3.56], [2.36, 4.15, 7.13]], "W": [[2.97, 1.76, 9.04], [4.67, 8.31, 6.49]]}}, "density": {"method": "The volume that VASP's r²SCAN+rVV10 gave after the learned potential's quench.", "known_error": "It was 4% from the measured density (root mean square) in 45 oxide glasses and dense films.", "g_per_cm3": 7.09}, "thermal_conductivity": {"method": "Calculated by the harmonic theory of Allen and Feldman, in r²SCAN+rVV10 without spin, by our plane-wave PAW DFT code. That relaxed the cell's atoms again at its volume, to 0.003 eV/Å, and found its force constants by perturbation theory, at 500 eV and Γ. They were interpolated to 4×4×4 wavevectors, with the long-ranged forces of the Born charges. A mode's diffusivity sums its couplings to the others by the heat flux, and we gave that sum's delta function a Gaussian's standard deviation of 1.1 meV, which is four spacings of the lower half of the modes. The modes have Bose–Einstein statistics, and the structure is frozen at every temperature. Anharmonicity, the long free paths of sound waves, any electrons' heat and a film's interfaces are left out.", "known_error": "It usually reads low, and it failed its check on films. For about 55 bulk oxide glasses at room temperature, it gave a median 0.8 of the measured value, and 0.65 to 1.1 for eight in ten. About a quarter of those were measured as diffusivities, which we multiplied by our own heat capacities. For 19 oxide and nitride films the median was 0.8 too, but that range was 0.5 to 1.6, and it predicted the changes between one laboratory's films no better than assuming none. In–Zn and In–Ga–Zn oxides read 0.45 to 0.75, and no oxide of Hf or Zr could be checked. Other temperatures are nearly unchecked, and the cold values can be much lower still, as Si₃N₄'s was at 100 K.", "cautions": ["Some of these results are doubtful; see the notes after them."], "at_300_k_w_per_m_k": 0.606, "along_x_y_and_z_at_300_k_w_per_m_k": [0.585, 0.609, 0.623], "by_temperature_w_per_m_k": {"100 K": 0.318, "150 K": 0.424, "200 K": 0.501, "250 K": 0.561, "300 K": 0.606, "400 K": 0.667, "500 K": 0.703, "600 K": 0.726}, "notes_on_the_results": {"cautions": ["In this cell, some interpolated modes away from Γ are imaginary, and are left out."]}}, "dielectric_response": {"method": "Perturbation theory in r²SCAN+rVV10 by our DFT code, on a shifted 2×2×2 mesh, with the ions' part from the harmonic modes at Γ. One soft mode can dominate that part in a cell.", "known_error": "These weren't themselves checked against measurements. In 356 oxide cells both constants were a median 2% above those of a method in VASP, whose static constant erred by about 25% against measured oxides. That one was 1.6 to 1.8 times too high for five of nine films with much La or Zr, and only 0.4 to 0.6 of the four highest measured constants, those of Nb₂O₅, SrTa₂O₆, LaLuO₃ and a bismuth borate.", "electronic_dielectric_constant": 3.87, "static_dielectric_constant": 19.7, "mean_born_charges_e": {"Ge": 3.73, "Hf": 5.04, "O": -2.27, "Ta": 5.69, "W": 6.72}}, "run_times": ["r²SCAN+rVV10 relaxation, perturbation theory with a field and Allen–Feldman sums in our DFT code (104 atoms): 796 s on 16 vCPUs (AMD EPYC)."]}